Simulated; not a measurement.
{"formula": "Sc6MnCo2", "space_group": "Immm", "property": "magnetic ground state among collinear orders", "method": {"name": "r²SCAN", "program": "dft", "known_error": "On metals of V to Ni other than oxides and halides in our tests, it told rightly whether a magnet has a net moment or is an antiferromagnet in 82 of 96, made strong magnets' net moments 14% too large on average, and gave moments to 13 of 22 that have no magnetic order. Its competing phases and elements may have used any of our builds. Put on one zero, their energies agreed within 0.13 meV per atom in nine of ten, but about one magnetic run in fifty ended in another state."}, "notes": ["The moments are spins alone, and a site's is that within a sphere whose radius is about 0.4 of its atom's shortest bond.", "A label such as Sc2 counts that element's sites, in the structure's order.", "r²SCAN puts the magnetic metals Cr, Fe and Co too low in energy beside many of their compounds, so one that has been made can seem unstable, most of all where that element is among its competing phases.", "Plain r²SCAN's moments in the antiferromagnetic metals that we tested were about right where the measured ones are large, but 1 to 2 μB too high where those are about 2 μB or less. Plain r²SCAN also gives moments, small or large, to many metals that have no magnetic order."], "caution": "Some of these results are doubtful; see the notes after them.", "structure": {"cell": {"a": 8.879, "b": 8.65, "c": 9.284}, "sites": [["Sc", "8l", 0, 0.3115, 0.3257], ["Sc", "8m", 0.1971, 0, 0.2436], ["Sc", "8n", 0.1832, 0.2822, 0], ["Mn", "2a", 0, 0, 0], ["Mn", "2c", 0.5, 0.5, 0], ["Co", "4e", 0.3162, 0, 0], ["Co", "4j", 0.5, 0, 0.3817]], "relaxed_in": "r²SCAN", "starting_structure": "a calculated one from the Alexandria database"}, "values": {"magnetic_order": "antiferromagnetic", "kind_of_order_is_decided_in_this_method": true, "net_moment_μB_per_formula_unit": 0.0, "site_moments_μB": {"Sc2": [0.24, -0.24], "Sc3": [0.03, -0.03], "Mn1": [3.83, -3.83], "Mn2": [4.25, -4.25], "Co1": [0.95, -0.95], "Co2": [0.52, -0.52]}, "list_of_orders": [{"order": "the ground state's order (spins opposed in none of the Mn1–Mn2 pairs at 4.62 Å and all at 6.19 Å)", "energy_meV_per_magnetic_atom": -3.1}, {"order": "parallel spins", "energy_meV_per_magnetic_atom": 0}, {"order": "spins opposed in all of the Mn1–Mn2 pairs at 4.62 Å and half at 6.19 Å", "energy_meV_per_magnetic_atom": 2.7}, {"order": "spins opposed in all of the Mn1–Mn2 pairs at 4.62 Å and all at 6.19 Å", "energy_meV_per_magnetic_atom": 3.5}]}, "ground_state": {"method": "r²SCAN", "program": "dft", "energy_above_hull_meV_per_atom": 46}, "notes_on_the_results": {"notes": ["By their coarse meshes of k-points, the list's energies can be several meV off.", "Spins are parallel out to 3.90 Å, and opposed in all of the Co2–Mn1 pairs at 4.46 Å and in none of the Co2–Mn2 pairs at 4.57 Å. The spins form alternating (010) layers, 4.3 Å apart.", "This is the lowest state found from 15 collinear starts. The list's distances and energies, per Mn or Co atom, are from rougher runs with fewer k-points, on the structure relaxed from parallel spins. With the two compared states relaxed and with the full k-points, this state lies 8.3 meV per Mn or Co atom below parallel spins. The list leaves out further states, from +4.0 up."]}}